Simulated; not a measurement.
{"formula": "CaNi2Si3", "space_group": "C2/m", "property": "optical response and colour of a metal", "method": {"name": "r²SCAN", "program": "dft", "known_error": "In our tests on 21 metals, its reflectance near 633 nm missed the measured one by 4 percentage points in the median, but by 19 to 28 in copper, TiN and AuAl₂, and in an earlier test by 38 in VN."}, "notes": ["The spectrum is that of independent particles, without local fields or spin–orbit coupling. The free electrons' damping isn't calculated, but taken as 0.1 eV. The transitions between bands are smeared by 0.1 eV, and their lifetimes, which would smooth peaks and dips, are left out.", "A reflectance is a flat surface's at normal incidence, and the colour is that of its mirror reflection in daylight. They and ε are means over polarisations. The film is free-standing and has that mean ε, and the sunlight is AM1.5G. The sphere is far smaller than the wavelength, and a value for a range is a mean over photon energy.", "The lowest plasmon is taken as the first energy at which ε₁ rises through zero with an ε₂ under 2, or under 5 if that zero is sharp. The strongest peak of energy loss can lie far higher. Over 8 eV ε₁ often grazes zero, so the plasmon can be many eV wide, and another zero could have counted. Its energy hasn't been tested against measurement."], "structure": {"cell": {"a": 15.303, "b": 3.84, "c": 9.236, "beta": 105.59}, "sites": [["Ca", "2a", 0, 0, 0], ["Ca", "4i", 0.1509, 0, 0.705], ["Ni", "4i", 0.2036, 0, 0.1016], ["Ni", "4i", 0.3543, 0, 0.5577], ["Ni", "4i", 0.4951, 0, 0.2433], ["Si", "2d", 0, 0.5, 0.5], ["Si", "4i", 0.0513, 0, 0.3595], ["Si", "4i", 0.2206, 0, 0.3704], ["Si", "4i", 0.3502, 0, 0.0581], ["Si", "4i", 0.3628, 0, 0.8088]], "relaxed_in": "r²SCAN", "starting_structure": "a calculated one from the Alexandria database"}, "values": {"unscreened_plasma_energy_of_free_electrons_eV": 3.89, "least_unscreened_plasma_energy_over_polarisations_eV": 2.12, "polarisation_of_plasmon_and_onset": "in the direction in which the crystal conducts best", "lowest_plasmon_eV": 17.27, "interband_onset_eV": null, "reflectance_percent": {"450 nm": 47, "550 nm": 51, "633 nm": 51, "650 nm": 51}, "permittivity_at_633_nm": {"ε1": 1.0, "ε2": 17}, "interband_ε2": {"0.5 eV": 62, "0.75 eV": 48, "1 eV": 36, "1.25 eV": 23, "1.5 eV": 18, "2 eV": 17, "3 eV": 12, "5 eV": 9.2}, "colour_CIELAB": {"L*": 76, "a*": -1, "b*": 4, "C*": 4}, "sunlight_absorbed_by_an_opaque_piece_percent": 43, "daylight_through_a_10_nm_film_percent": 27, "width_of_hyperbolic_range_eV": 0.0, "absorption_of_a_small_sphere_in_water_um2_per_um3": {"400 to 700 nm": 17, "700 to 1350 nm": 6.1}, "mean_interband_ε2_from_800_to_2500_nm": 36}, "ground_state": {"method": "r²SCAN", "program": "dft", "energy_above_hull_meV_per_atom": 54, "magnetic_order": "none"}, "notes_on_the_results": {"notes": ["The free electrons' plasma energy is 3.89 eV (5.6 along b, 3.0 at 24° from c and 2.1 at 39° from a). The plasmon is given for light polarised in the direction in which the crystal conducts best. That polarisation's ε₁ first rises through zero at 3.05 eV, but with an ε₂ of 9.6 that is too damped to count as a plasmon. The lowest zero that is sharp, or has little loss, is the plasmon at 17.27 eV.", "For light polarised in the direction in which the crystal conducts best, the ε₂ of the transitions between bands is already over 1 at 0.3 eV, the lowest energy that is looked at, so no onset is given. A clear window, in which it stays under 1 just above the plasmon, is looked for only where the plasmon lies under 5 eV.", "At 633 nm, by axis, ε is −1.3 + 17i along b, 0.53 + 19i at 37° from a and 3.9 + 17i at 52° from c. Depending on the polarisation, the reflectance runs from 47 to 53%, a contrast of 6 points.", "The absorption of a small sphere of it in water has no strong, clear peak between 0.5 and 5 eV, but rises to 51 μm² per μm³ by 5 eV. The sphere's plasmon needs ε₁ near −3.5 and a small ε₂.", "From 1.33 eV to 5.20 eV, ε₁ is negative for one polarisation and positive for another, and that is the widest of several such stretches. But to count as hyperbolic it has to be larger in size than ε₂ in both, and no such range is 0.05 eV wide. Within that stretch it comes nearest at 3.44 eV, where ε is −2.8 + 13i at 23° from c and 3.2 + 12i at 38° from a."]}, "run_times": {"this_property": ["r²SCAN single point with independent-particle optics (18 atoms, 240 k-points, 214 bands, k·p interpolation between the k-points): 90 s on 16 vCPUs (AMD EPYC)."]}}